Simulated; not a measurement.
{"series": "Hf0.5Zr0.5O2 with 2 Ti on cation sites, in a cell of 32 formula units, as a (001) film", "what_changes": "the strain", "about": "These values are gathered from the members' own records, and the series may have further members that aren't given here. A pair of members is compared in the methods that have both. The methods disagree on it if two put it in opposite orders, each by more than any stated margin, and it's otherwise too close to tell if one is within that margin. Signs are counted likewise. A percentage is null where the mean size is within the margin. Agreement between methods doesn't show that they're right.", "quantities": [{"quantity": "the monoclinic (P2₁/c) phase's energy over that of the polar phase in the film's named orientation, in meV per formula unit"}, {"quantity": "the tetragonal (P4₂/nmc) phase's energy over that of the polar phase in the film's named orientation, in meV per formula unit"}, {"quantity": "the best-oriented polar phase's energy over that of the polar phase in the film's named orientation, in meV per formula unit"}, {"quantity": "the polar phase's gap, in eV", "methods_and_checks": ["DFT, from structures that the learned potential PET-MAD proposed. Each semilocal functional has its own relaxations, and any other method is a single point on those of r²SCAN+rVV10. A film is a bulk cell, strained from its own composition's stress-free polar phase. The gap counts a defect's level. The nearest checks against measurements follow. The HSE06 gap, against a film of Hf0.5Zr0.5O2: 6% too high on 1 value (mark 10%). This met our marks."], "agreement": {"margin": 0.03, "all methods": {"on_each_pair's_order": {"agree": 2, "disagree": 1, "too_close_to_tell": 18}}}}, {"quantity": "the barrier to uniform reversal by the tetragonal structure, in meV per formula unit"}, {"quantity": "the barrier to uniform reversal across the cation planes, in meV per formula unit"}, {"quantity": "the barrier on the lowest free path found, in meV per formula unit"}, {"quantity": "the polarisation that reverses by the tetragonal structure, in μC/cm²", "methods_and_checks": ["DFT, from structures that the learned potential PET-MAD proposed. Each semilocal functional has its own relaxations, and any other method is a single point on those of r²SCAN+rVV10. A film is a bulk cell, strained from its own composition's stress-free polar phase. The nearest checks against measurements follow, for r²SCAN+rVV10. The polarisation by the tetragonal route, against spontaneous ones inferred from Y-doped HfO2 films: 12% off on 3 values (mark 20%). This met our marks. That polarisation, against √3 times the remanent one of (111) HfO2 films with Ce, Y or Zr: 2.1 times as large on 5 values (mark 20%); the changes are 46% off; 2 of 2 go the right way. This missed our marks. A remanent value counts only the part of a film that is polar and switches."], "agreement": {"margin": 0.3, "all methods": {"on_each_pair's_order": {"agree": 21, "disagree": 0}}}}, {"quantity": "the polarisation that reverses across the cation planes, in μC/cm²", "methods_and_checks": ["DFT, from structures that the learned potential PET-MAD proposed. Each semilocal functional has its own relaxations, and any other method is a single point on those of r²SCAN+rVV10. A film is a bulk cell, strained from its own composition's stress-free polar phase. The nearest checks against measurements follow, for r²SCAN+rVV10. The polarisation by the tetragonal route, against spontaneous ones inferred from Y-doped HfO2 films: 12% off on 3 values (mark 20%). This met our marks. That polarisation, against √3 times the remanent one of (111) HfO2 films with Ce, Y or Zr: 2.1 times as large on 5 values (mark 20%); the changes are 46% off; 2 of 2 go the right way. This missed our marks. A remanent value counts only the part of a film that is polar and switches."], "agreement": {"margin": 0.3, "all methods": {"on_each_pair's_order": {"agree": 15, "disagree": 0}}}}]}